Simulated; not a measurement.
{"material": "amorphous Zr₅₇Hf₁₆Y₁₆Ti₁₁ oxide", "family": "amorphous high-κ oxides", "design": {"base": "Zr", "second": "Hf", "second_percent": 16, "third": "Ti", "third_percent": 11, "fourth": "Y", "fourth_percent": 16, "nitrogen": 0}, "nominal_atomic_percent": {"Hf": 5.48, "O": 65.75, "Ti": 3.77, "Y": 5.48, "Zr": 19.52}, "method": "One cell of this glass, which learned potentials quenched from the melt and DFT then relaxed. One cell's values scatter about the glass's. Springs kept the hot anions from pairing. So fast a quench leaves more disorder than a real glass has, and the composition may really crystallise or unmix. VASP then calculated the cells in r²SCAN+rVV10 at one k-point, without spin. A cell counts as relaxed if no force is over 0.15 eV/Å. A learned potential proposes how the ions follow a strain or a field, and directions in which it slides are pinned. That can leave one cell's modulus a fifth too high. The moduli are Voigt's averages, an upper bound. Neighbours are counted within 1.32 times the cation's usual distance to its three nearest anions, and their means are over the cations. The mean bond length averages each kind of bond's median. The formation energy is from the elements' crystals and molecules, whose runs had their own cutoff and k-meshes, with no correction. The electrons' responses are plain r²SCAN's. The spectrum is of independent electrons on a finer mesh, with the empty bands raised by HSE06's shift. Tauc's line is fitted where α is 30,000 to 200,000 per cm, and no gap is given where it ends well below the cells' lowest transitions. The index is at 633 nm, from ε∞ in a finite field, with that spectrum's dispersion.", "check_against_measurements": {"summary": "Against measurements on dense films and bulk glasses of oxides and oxynitrides, this method's mean error, and its root-mean-square error in a change, were: density 1% low and 5% (45 cases); Young's modulus 18% low and 21% (29 cases); index 1% high and 3% (34 cases); dielectric constant κ 3% low and 37% (76 cases); Tauc gap 13% low and 23% (31 cases, and 1 with no value). Over amorphous materials of all sorts, they were 1% high and 2% for 50 bond lengths, and 1% high and 13% for 53 coordination numbers. No formation energy or thermal conductivity was compared.", "properties": {"density": {"bar": "met", "least_change_taken_as_resolved": "12%"}, "Young's modulus": {"bar": "missed, with an error in a change of 21% (23% among films), against a bar of 11% and 64% for predicting no change", "least_change_taken_as_resolved": "26%"}, "refractive index": {"bar": "missed, with an error in a change of 4.1% among films, against a bar of 3.5% and 19% for predicting no change", "least_change_taken_as_resolved": "7%"}, "dielectric constant κ": {"bar": "missed, with an error in a change of 37% (45% among films), against a bar of 15% and 90% for predicting no change", "least_change_taken_as_resolved": "57%"}, "Tauc gap": {"bar": "missed, with an error in a change of 23%, against a bar of 9% and 39% for predicting no change", "least_change_taken_as_resolved": "26%"}, "mean bond length": {"bar": "missed, with an error in a change of 2.7% among films, against a bar of 2% and 22% for predicting no change", "least_change_taken_as_resolved": "4%"}, "mean coordination number": {"bar": "missed, with an error in a change of 13% (15% among films), against a bar of 10% and 69% for predicting no change", "least_change_taken_as_resolved": "17%"}}}, "known_limit": "In the comparison with measurements, five of nine films with much La or Zr had a calculated κ of 1.6 to 1.8 times the measured one, though two of LaLuO₃ had a third too little. So a rise in κ that comes from adding either may not be real.", "atoms_in_the_cell": {"Hf": 5, "O": 67, "Ti": 4, "Y": 6, "Zr": 20}, "density_g_per_cm3": 5.864, "youngs_modulus_gpa": 149.101, "mean_coordination": 6.4, "mean_bond_length_angstrom": 2.146, "formation_energy_ev_per_atom": -3.693, "static_dielectric_constant": 22.094, "refractive_index": 2.165, "tauc_gap_ev": 4.637, "bulk_modulus_gpa": 138.373, "shear_modulus_gpa": 56.46, "electronic_dielectric_constant": 4.524, "hse06_gap_between_levels_at_gamma_ev": 4.666, "failures": [], "structure_from_the_learned_potential": {"cubic_cell_side_angstrom": 10.866, "positions_angstrom": {"Hf": [[6.422, 9.717, 0.98], [0.574, 8.069, 4.649], [1.298, 1.513, 9.928], [9.704, 5.512, 6.712], [2.651, 4.567, 0.347]], "O": [[7.815, 8.382, 0.647], [5.319, 8.112, 1.574], [0.744, 0.493, 3.644], [8.641, 5.807, 2.704], [7.841, 5.674, 5.696], [7.471, 3.635, 3.67], [2.79, 2.746, 7.368], [5.204, 2.059, 7.043], [0.087, 1.787, 6.041], [2.385, 0.306, 8.214], [2.075, 9.001, 3.613], [1.483, 5.734, 9.792], [9.423, 5.808, 8.65], [2.613, 4.583, 4.664], [5.085, 10.51, 10.63], [0.567, 9.686, 5.947], [9.004, 9.047, 9.205], [7.278, 7.247, 7.847], [7.918, 0.167, 0.066], [9.762, 9.186, 4.062], [8.43, 3.294, 10.419], [9.769, 3.71, 1.711], [10.433, 9.102, 0.749], [0.489, 3.451, 3.801], [1.136, 3.021, 0.531], [10.689, 0.91, 0.505], [6.89, 10.366, 2.812], [6.053, 5.248, 2.108], [7.246, 7.672, 4.029], [3.061, 2.87, 9.985], [0.337, 7.317, 2.598], [3.591, 5.46, 7.357], [9.014, 3.593, 6.802], [5.95, 7.538, 9.86], [2.042, 7.239, 5.947], [7.845, 1.547, 8.501], [2.545, 1.736, 2.47], [5.2, 4.574, 4.767], [0.793, 8.144, 8.799], [4.756, 10.533, 7.94], [0.107, 2.843, 8.851], [7.287, 5.56, 10.842], [5.585, 2.378, 9.872], [4.02, 10.531, 5.426], [4.234, 7.338, 3.796], [6.842, 2.289, 1.344], [6.954, 9.357, 5.943], [3.902, 3.698, 1.67], [9.177, 10.841, 6.788], [0.792, 4.969, 6.997], [2.441, 8.596, 0.274], [6.006, 4.634, 7.862], [10.643, 0.181, 8.999], [9.269, 1.269, 3.216], [10.58, 6.131, 4.814], [9.777, 6.6, 0.168], [5.128, 1.746, 3.42], [4.113, 10.157, 2.517], [7.351, 1.417, 5.376], [2.865, 1.893, 5.071], [5.445, 7.105, 6.106], [0.968, 5.379, 1.286], [2.632, 0.313, 10.784], [3.39, 6.33, 1.251], [9.473, 7.762, 6.544], [4.345, 5.202, 9.917], [3.558, 7.863, 8.526]], "Ti": [[3.637, 0.889, 6.879], [7.612, 7.682, 6.102], [7.299, 1.923, 10.28], [9.66, 10.346, 10.586]], "Y": [[6.874, 3.515, 6.143], [6.743, 0.236, 7.166], [5.525, 9.155, 4.26], [9.031, 8.012, 2.382], [10.38, 4.457, 10.316], [4.205, 1.565, 0.815]], "Zr": [[9.708, 1.869, 7.67], [2.753, 0.16, 3.816], [6.779, 5.707, 3.897], [7.208, 1.582, 3.366], [7.778, 4.163, 1.432], [3.298, 8.259, 2.103], [5.36, 6.299, 0.511], [3.843, 3.215, 3.618], [8.165, 7.155, 9.773], [3.502, 9.845, 9.436], [10.65, 5.194, 2.968], [1.96, 6.651, 7.993], [0.271, 2.012, 2.274], [1.468, 3.312, 5.899], [3.723, 6.164, 5.329], [0.764, 7.36, 0.34], [4.4, 3.495, 8.493], [10.008, 0.177, 4.833], [10.423, 9.344, 7.703], [5.291, 6.593, 8.129]]}}, "structure_relaxed_by_dft": {"cubic_cell_side_angstrom": 10.853, "positions_angstrom": {"Hf": [[6.408, 9.703, 0.975], [0.593, 8.065, 4.638], [1.301, 1.51, 9.903], [9.688, 5.506, 6.708], [2.639, 4.554, 0.343]], "O": [[7.813, 8.38, 0.65], [5.321, 8.09, 1.579], [0.751, 0.488, 3.638], [8.626, 5.797, 2.712], [7.83, 5.665, 5.697], [7.456, 3.624, 3.67], [2.774, 2.737, 7.359], [5.196, 2.055, 7.032], [0.088, 1.78, 6.037], [2.367, 0.301, 8.212], [2.089, 9.008, 3.612], [1.479, 5.721, 9.784], [9.415, 5.802, 8.645], [2.597, 4.597, 4.624], [5.077, 10.487, 10.601], [0.568, 9.678, 5.941], [8.993, 9.04, 9.197], [7.27, 7.239, 7.842], [7.902, 0.167, 0.069], [9.761, 9.168, 4.059], [8.411, 3.293, 10.41], [9.757, 3.7, 1.717], [10.434, 9.092, 0.745], [0.469, 3.44, 3.814], [1.128, 3.02, 0.519], [10.668, 0.911, 0.504], [6.885, 10.347, 2.808], [6.033, 5.229, 2.117], [7.249, 7.668, 4.026], [3.053, 2.855, 9.972], [0.368, 7.311, 2.599], [3.581, 5.451, 7.347], [9.003, 3.589, 6.792], [5.95, 7.524, 9.862], [2.04, 7.235, 5.943], [7.828, 1.549, 8.487], [2.532, 1.758, 2.459], [5.188, 4.567, 4.775], [0.81, 8.146, 8.79], [4.731, 10.524, 7.924], [0.109, 2.846, 8.838], [7.292, 5.562, 10.851], [5.573, 2.378, 9.854], [4.025, 10.532, 5.406], [4.222, 7.328, 3.79], [6.819, 2.279, 1.341], [6.95, 9.346, 5.937], [3.908, 3.701, 1.654], [9.161, 10.823, 6.784], [0.789, 4.966, 6.982], [2.452, 8.589, 0.258], [5.996, 4.632, 7.844], [10.63, 0.183, 8.994], [9.258, 1.259, 3.207], [10.562, 6.138, 4.808], [9.776, 6.602, 0.178], [5.11, 1.727, 3.395], [4.122, 10.158, 2.49], [7.335, 1.406, 5.366], [2.866, 1.915, 5.054], [5.445, 7.098, 6.088], [0.963, 5.359, 1.29], [2.619, 0.314, 10.786], [3.362, 6.333, 1.239], [9.466, 7.745, 6.549], [4.339, 5.186, 9.906], [3.567, 7.845, 8.512]], "Ti": [[3.633, 0.886, 6.875], [7.609, 7.671, 6.096], [7.282, 1.919, 10.264], [9.645, 10.335, 10.584]], "Y": [[6.864, 3.508, 6.137], [6.724, 0.231, 7.158], [5.527, 9.142, 4.262], [9.025, 8.003, 2.38], [10.365, 4.447, 10.31], [4.203, 1.563, 0.815]], "Zr": [[9.695, 1.866, 7.664], [2.767, 0.179, 3.792], [6.769, 5.704, 3.895], [7.195, 1.564, 3.357], [7.768, 4.149, 1.445], [3.301, 8.256, 2.1], [5.348, 6.277, 0.518], [3.846, 3.222, 3.603], [8.162, 7.149, 9.768], [3.476, 9.821, 9.433], [10.639, 5.185, 2.977], [1.952, 6.639, 7.986], [0.273, 2.004, 2.262], [1.458, 3.309, 5.876], [3.72, 6.152, 5.324], [0.782, 7.342, 0.351], [4.381, 3.491, 8.479], [10.001, 0.177, 4.825], [10.41, 9.338, 7.697], [5.292, 6.583, 8.124]]}}, "run_times": ["melt and quench on the learned potential PET-MAD-S 1.6 (with VASP's single points, to correct its pressure), 6 runs (97 to 102 atoms): 4,661 to 7,322 s each on 4 vCPUs (AMD EPYC, Intel Xeon).", "r²SCAN+rVV10 relaxation in VASP, 6 runs (97 to 102 atoms): 343 to 780 s each on 16 vCPUs (AMD EPYC, Intel Xeon).", "r²SCAN response to a field in VASP, 4 runs (97 to 102 atoms): 1,155 to 2,263 s each on 16 vCPUs (AMD EPYC, Intel Xeon).", "r²SCAN+rVV10 force constants in VASP, 4 runs (97 to 102 atoms): 573 to 798 s each on 16 vCPUs (AMD EPYC, Intel Xeon).", "r²SCAN+rVV10 elastic constants in VASP, 6 runs (97 to 102 atoms): 1,138 to 1,783 s each on 16 vCPUs (AMD EPYC).", "HSE06 levels in VASP, 4 runs (97 to 102 atoms): 204 to 408 s each on 16 vCPUs (AMD EPYC, Intel Xeon).", "r²SCAN optical spectrum in VASP, 4 runs (97 to 102 atoms): 878 to 2,916 s each on 16 vCPUs (AMD EPYC, Intel Xeon)."]}